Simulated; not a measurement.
{"formula": "K2LiAlP2", "space_group": "Ibam", "property": "point defect", "of": {"defect": "Li on K's site"}, "method": {"name": "HSE06 supercell at one k-point, with the atoms held where r²SCAN left them after a search in PBEsol, and corrected for its size", "program": "VASP 6.6.1, with our DFT code for the band gap and the permittivities, and pydefect 0.10.1 for the correction"}, "notes": ["Charges from +2 to −2 were calculated, in a supercell of 60 atoms whose images lie 12.1 Å apart. There, at one mean-value k-point, away from Γ, VASP relaxed 17 defect structures with PBEsol, and then, with r²SCAN, the best at each charge that the defect held. A relaxation stops, often at its first step in the second functional, once it is predicted to gain under 4 meV more in the first or 8 meV in the second, and that gain is counted. One that runs out of steps may have up to 50 meV left. The size correction (after Kumagai and Oba) uses a static permittivity of 8.3 to 11.1 by axis.", "An electron that might trap itself beside it wasn't sought. Only the nearest neighbours are listed, so longer bonds may be left out.", "The remaining notes are on the crystal's structure and ground state.", "The gap in r²SCAN is typically 20 to 30% too narrow, by our tests."], "caution": "Some of these results are doubtful; see the notes after them.", "structure": {"cell": {"a": 6.145, "b": 14.741, "c": 6.092}, "sites": [["K", "8j", 0.2265, 0.1741, 0], ["Li", "4a", 0, 0, 0.25], ["Al", "4b", 0.5, 0, 0.25], ["P", "8j", 0.2207, 0.4114, 0]], "relaxed_in": "r²SCAN", "starting_structure": "a calculated one from the Materials Project"}, "values": {"host_band_gap_eV": 2.64, "stable_charges": [0, -1], "transition_levels": [{"charges": "0/-1", "above_valence_band_eV": 2.49, "below_conduction_band_eV": 0.15}]}, "ground_state": {"method": "r²SCAN", "program": "our DFT code", "energy_above_hull_meV_per_atom": 0, "magnetic_order": "none"}, "notes_on_the_results": {"notes": ["VASP then ran HSE06 on two of the defect's structures and on the perfect cell, with the atoms held. Those are the states that were stable in r²SCAN or might become so, and the hybrid hasn't tested any other charge. The valence-band top is the perfect cell's highest level, moved by r²SCAN's step from its k-point to the true top, and the gap of 2.6 eV is HSE06's by our DFT code.", "As the Fermi level rises through the gap, the defect's charge goes from 0 to −1. (0/−1) lies 2.49 eV above the valence-band top and 0.15 eV below the conduction-band bottom. No positive state was found to be stable in the gap.", "Counting from the valence-band top, the study from r²SCAN's energies, in the same gap, has (0/−1) at 2.50 eV.", "At a charge of 0, it has 5 P at 2.73 to 3.36 Å, 2 Al at 2.78 Å and 2 Li at 2.86 Å, where K had 2 Li at 3.29 Å, 6 P at 3.29 to 3.89 Å, 2 Al at 3.43 Å and 6 K at 3.79 to 4.13 Å (of which 6 K are now 4.08 to 4.37 Å away and 1 P is now 4.45 Å away), and lies 0.9 Å off the site. At a charge of −1, with one unpaired electron and 54% of the atoms' spin on one Li and three K, it has 4 P at 2.73 to 3.28 Å, 2 Al at 2.86 to 2.89 Å, 2 Li at 3.01 to 3.04 Å and 5 K at 3.75 to 4.32 Å, where K had 2 Li at 3.29 Å, 6 P at 3.29 to 3.89 Å, 2 Al at 3.43 Å and 6 K at 3.79 to 4.13 Å (of which 1 K is now 4.09 Å away and 2 P are now 3.60 to 4.40 Å away), and lies 0.7 Å off the site.", "HSE06 often makes so wide a gap too narrow, by a few tenths of an eV or, in the widest, by over 2 eV, so levels may lie further from one edge or both than is given, and one just inside the true gap may be missed."], "on_the_method": {"known_error": "This sort of defect wasn't checked systematically, but donors' levels deeper than 0.1 eV were 0.3 eV from measured ones on average, and anion vacancies' 0.5 eV."}}, "run_times": {"this_property": ["Our DFT code, r²SCAN single point (12 atoms, 32 k-points): 4 s on 4 vCPUs (AMD EPYC).", "Our DFT code, HSE06 single point with band energies (12 atoms, 32 k-points, bands at 8 k-points): 2.7 min on 16 vCPUs (Intel Xeon).", "Our DFT code, r²SCAN single point with band energies (12 atoms, 64 k-points, bands at 4 k-points): 10 s on 4 vCPUs (Intel Xeon).", "Our DFT code, r²SCAN DFPT Γ-point phonons, permittivity and Born charges with their ground state (12 atoms, 64 k-points, further k-points of its own for the field's response): 33 s on 4 vCPUs (AMD EPYC).", "pydefect, finite-size charge corrections, 20 runs: 1 to 3 s each on 4 vCPUs (AMD EPYC), summing to 54 s.", "Its runs, timed or not, include those on the perfect crystal, and the semilocal search for the defect's structures."]}}